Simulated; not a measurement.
{"material": "amorphous SiO₂/largely crystalline HfO₂ with an oxide layer of 75% Zr and 25% Hg", "family": "dipole layers between amorphous silica and largely crystalline hafnia", "design": {"dopant": "Zr", "codopant": "Hg", "share": 25}, "added_cations_1e14_per_cm2": {"Hg": 1.81, "Zr": 5.44}, "method": "Learned potentials made this structure. NEP89 quenched the two films, and PET-MAD relaxed them, and then, with every mass set to 25 u, melted the middle of the stack at 5000 K, held it at 3200 K for 4.5 ps, cooled it to 1400 K in 9 ps and then to 100 K, and relaxed it. r²SCAN at 500 eV (PAW, Γ point, dipole correction) then relaxed it for up to 12 steps, towards 0.12 eV/Å. Atoms tagged 0 stayed where the potentials put them, and those tagged 2 moved as one body. The undoped stacks' and crystalline oxides' values were calculated beforehand in the DFT code, with the same PAW files. A threshold shift is the vacuum step of a blank, which is the same stack with a layer of HfO₂, less this stack's.", "check_against_measurements": "This method missed its check: for six elements, differences between mean shifts were 0.32 V off, where 0.25 was allowed and predicting no change gives 0.44. That supports a large change's direction, and not its size. The other quantities are unchecked. No measured shift was compared for Hg. No measured shift was compared for Zr.", "limits": "There is no silicon channel, gate metal or fixed charge, and the layer was put at the interface by hand. The potentials have no explicit long-range electrostatics. PET-MAD's energies favour large dipoles more than r²SCAN's do, so it probably exaggerates differences between layers. The slab's free faces can set its gap. The melt's height is fixed by an assumed volume for each oxide, which the added thickness mostly repeats.", "note": "This is one small glass. Its step scatters from glass to glass by 0.6 to 1.2 V, depending on the layer, so only the mean of many is a prediction. A state's shares are as the DFT code divides it among the atoms, and another division would give other shares.", "zero_of_the_shifts": "The blank only adds HfO₂ to HfO₂, which should shift nothing, yet its vacuum step lies 0.26 ± 0.05 V from that of the stack with no layer, for an unknown cause. So the zero of these shifts is unsure by about that much, and those from the blank were mostly more negative than the measured ones.", "threshold_shift_of_all_cells_V": {"mean": -0.465, "standard_error": 0.078, "cells": 104, "mean_from_the_stack_with_no_layer": -0.166}, "r2SCAN": {"vacuum_step_hafnia_less_silica_eV": -1.649, "slab_gap_eV": 1.353, "highest_filled_state_shares": {"O": 0.95, "Si": 0.0, "Hf": 0.04, "Zr": 0.0, "Hg": 0.0}, "lowest_empty_state_shares": {"O": 0.4, "Si": 0.02, "Hf": 0.02, "Zr": 0.01, "Hg": 0.56}, "threshold_shift_V": 0.125, "largest_force_left_eV_per_angstrom": 0.709, "dopants": {"Hg": {"effective_coordination_number": 2.33, "oxygen_bond_angstrom": 2.089, "share_of_its_oxygens_on_Si": 0.6, "share_of_its_oxygens_on_Hf": 0.4}, "Zr": {"effective_coordination_number": 5.6, "oxygen_bond_angstrom": 2.097, "share_of_its_oxygens_on_Si": 0.24, "share_of_its_oxygens_on_Hf": 0.76}}, "Si_O_Si_bridges": 42, "oxygens_on_one_Si": 13, "O_O_bonds": 0}, "structure_from_the_learned_potentials": {"cell_angstrom": [10.5, 10.5, 29.0], "elements": "O Si Si O O O Si O O O O Si O Si Si O Si Si O O O Si Si O O O O O O O O O Si O O O Si Si O O O Si O O O O Si O Si O Si O O O O Si O O Si Si O O Si Si O O Si O Si O O O Hf O O Hf O O Hf O O O Hf Hf Hf O O Hf O O Hf O O Hf O O O Hf O O O O O O Hf Hf O O O O O O O O O O O Hf Hf O O O O O O Hf Hf O O Hf O O Hf Hf Hf O O O O Hf O Hf Hf Hf Zr O O Zr O Zr Hg O O O O Zr Zr O O Hg O O Zr O O O", "tags": "1101111001111010111110111011011110010100000000110000011001111100100100001221221122211221221112221111111221112112122212211121221222112222211112211111111111111111111111", "positions_angstrom": [[1.336, 2.434, 9.545], [1.652, 7.925, 9.274], [0.545, 3.571, 8.727], [1.048, 0.537, 11.507], [10.496, 4.678, 9.79], [0.179, 2.879, 11.866], [4.432, 1.718, 11.594], [4.433, 6.752, 5.14], [5.133, 9.379, 5.636], [9.59, 9.647, 10.598], [4.857, 5.51, 9.365], [9.968, 6.08, 10.422], [9.208, 0.824, 12.592], [8.955, 9.348, 6.776], [6.858, 3.26, 15.896], [5.259, 4.156, 5.196], [10.26, 10.167, 12.004], [7.35, 8.509, 15.035], [0.021, 9.009, 13.053], [5.308, 1.414, 10.17], [2.108, 7.263, 14.107], [8.358, 6.497, 8.03], [3.797, 9.27, 11.026], [8.028, 3.196, 12.078], [5.247, 3.232, 11.809], [4.256, 7.725, 7.577], [8.65, 6.506, 9.588], [6.684, 5.326, 12.263], [6.817, 6.023, 7.954], [7.848, 2.003, 16.383], [8.063, 9.96, 15.222], [7.256, 7.645, 16.369], [5.745, 0.079, 9.38], [9.848, 2.943, 7.752], [9.446, 10.3, 7.99], [4.065, 8.243, 12.234], [4.066, 5.213, 5.574], [1.46, 2.074, 11.165], [5.896, 3.523, 7.606], [5.955, 1.586, 5.681], [10.474, 4.151, 5.463], [6.244, 3.152, 6.06], [1.408, 8.662, 7.813], [2.59, 8.597, 5.573], [10.284, 9.016, 5.851], [8.441, 7.936, 7.35], [6.636, 3.915, 11.468], [9.071, 1.645, 10.1], [6.064, 0.06, 6.294], [7.864, 3.404, 5.874], [1.165, 8.214, 6.28], [2.559, 4.74, 5.126], [1.379, 4.453, 7.629], [7.326, 10.305, 9.472], [5.194, 1.112, 12.983], [1.242, 4.994, 6.078], [0.971, 6.608, 6.109], [2.487, 6.551, 9.088], [9.213, 2.167, 11.658], [8.89, 0.117, 9.508], [5.044, 9.247, 9.973], [6.96, 4.083, 9.887], [9.262, 3.897, 6.538], [3.867, 6.323, 8.367], [2.454, 8.926, 10.193], [5.434, 0.229, 7.794], [4.122, 8.143, 5.979], [0.424, 7.341, 10.112], [6.134, 4.733, 8.667], [9.126, 5.378, 7.18], [7.634, 10.082, 6.137], [3.843, 5.244, 7.173], [2.235, 5.026, 19.661], [5.642, 7.776, 22.057], [5.64, 10.499, 21.864], [9.361, 0.366, 16.415], [9.141, 7.775, 22.056], [7.393, 5.289, 23.818], [0.229, 7.482, 14.374], [9.233, 3.671, 18.273], [9.144, 10.498, 21.864], [0.39, 2.848, 23.868], [9.141, 3.996, 23.445], [0.431, 2.491, 18.565], [7.506, 2.457, 18.527], [3.89, 5.29, 23.819], [9.139, 2.524, 22.056], [3.89, 8.061, 14.189], [3.89, 8.098, 23.87], [7.391, 2.848, 23.874], [9.13, 10.205, 19.774], [0.325, 9.076, 19.908], [2.084, 8.971, 18.116], [9.142, 9.245, 23.447], [0.392, 8.097, 23.87], [0.392, 0.04, 23.821], [5.711, 1.357, 18.407], [3.921, 7.744, 18.322], [3.397, 10.012, 14.468], [2.011, 0.963, 18.182], [7.418, 9.129, 19.9], [3.869, 1.07, 16.452], [6.369, 3.789, 17.385], [0.39, 5.29, 23.819], [2.142, 3.995, 23.445], [7.316, 7.725, 18.332], [3.9, 6.365, 20.22], [7.452, 1.145, 20.237], [7.391, 0.038, 23.821], [2.144, 3.539, 18.12], [3.86, 9.123, 19.904], [9.143, 5.249, 21.861], [3.654, 8.251, 16.34], [2.142, 10.498, 21.864], [5.642, 5.25, 21.862], [5.642, 2.524, 22.058], [9.2, 1.141, 18.351], [5.642, 3.996, 23.445], [7.391, 6.66, 22.345], [7.641, 4.358, 14.996], [0.592, 10.187, 15.761], [0.428, 6.393, 20.158], [2.142, 2.524, 22.056], [4.139, 3.868, 19.512], [3.891, 2.848, 23.871], [3.891, 1.409, 22.347], [5.679, 5.151, 19.73], [7.392, 8.097, 23.872], [2.14, 5.249, 21.862], [2.141, 9.245, 23.446], [9.083, 6.537, 18.307], [3.774, 1.155, 20.119], [0.39, 6.66, 22.344], [5.642, 9.246, 23.447], [0.39, 1.409, 22.346], [2.141, 7.776, 22.054], [3.891, 0.039, 23.822], [7.302, 3.912, 19.925], [0.287, 7.579, 16.306], [2.076, 10.195, 19.795], [2.188, 6.418, 18.23], [7.39, 1.41, 22.347], [3.891, 6.66, 22.344], [5.656, 10.296, 19.716], [9.174, 5.099, 19.734], [9.594, 5.978, 11.967], [5.591, 6.475, 18.233], [0.373, 7.625, 18.28], [5.857, 8.967, 14.524], [2.467, 10.06, 16.346], [10.372, 3.876, 15.528], [5.633, 2.59, 15.112], [9.125, 9.219, 17.873], [7.364, 6.448, 20.2], [2.923, 2.535, 11.647], [3.77, 2.183, 18.29], [8.249, 5.595, 13.448], [3.585, 0.262, 11.492], [10.146, 5.517, 14.425], [4.626, 5.069, 14.145], [8.215, 7.531, 14.025], [0.493, 3.922, 20.017], [5.187, 0.597, 14.776], [0.143, 2.149, 16.473], [5.629, 9.025, 18.15], [0.429, 1.156, 20.227]]}, "structure_after_r2SCAN": {"cell_angstrom": [10.5, 10.5, 29.0], "elements": "O Si Si O O O Si O O O O Si O Si Si O Si Si O O O Si Si O O O O O O O O O Si O O O Si Si O O O Si O O O O Si O Si O Si O O O O Si O O Si Si O O Si Si O O Si O Si O O O Hf O O Hf O O Hf O O O Hf Hf Hf O O Hf O O Hf O O Hf O O O Hf O O O O O O Hf Hf O O O O O O O O O O O Hf Hf O O O O O O Hf Hf O O Hf O O Hf Hf Hf O O O O Hf O Hf Hf Hf Zr O O Zr O Zr Hg O O O O Zr Zr O O Hg O O Zr O O O", "tags": "1101111001111010111110111011011110010100000000110000011001111100100100001221221122211221221112221111111221112112122212211121221222112222211112211111111111111111111111", "positions_angstrom": [[1.37, 2.458, 9.551], [1.668, 7.942, 9.282], [0.545, 3.571, 8.727], [1.118, 0.572, 11.489], [10.498, 4.671, 9.803], [0.174, 2.892, 11.866], [4.422, 1.723, 11.562], [4.433, 6.752, 5.14], [5.133, 9.379, 5.636], [9.654, 9.635, 10.602], [4.862, 5.496, 9.376], [9.983, 6.084, 10.405], [9.275, 0.796, 12.584], [8.955, 9.348, 6.776], [6.86, 3.784, 15.964], [5.259, 4.156, 5.196], [10.348, 10.176, 11.982], [7.366, 8.958, 15.02], [0.224, 9.058, 13.058], [5.342, 1.41, 10.206], [2.425, 7.2, 14.286], [8.358, 6.497, 8.03], [3.832, 9.268, 11.056], [7.966, 3.065, 12.041], [5.244, 3.412, 11.546], [4.256, 7.725, 7.577], [8.68, 6.544, 9.582], [6.728, 5.355, 12.241], [6.817, 6.023, 7.954], [7.8, 2.482, 16.344], [8.016, 10.437, 15.228], [7.374, 8.099, 16.351], [5.775, 0.073, 9.371], [9.848, 2.943, 7.752], [9.446, 10.3, 7.99], [4.109, 8.307, 12.322], [4.066, 5.213, 5.574], [1.463, 2.118, 11.158], [5.896, 3.523, 7.606], [5.955, 1.586, 5.681], [10.474, 4.151, 5.463], [6.244, 3.152, 6.06], [1.408, 8.662, 7.813], [2.59, 8.597, 5.573], [10.284, 9.016, 5.851], [8.441, 7.936, 7.35], [6.778, 3.978, 11.373], [9.123, 1.622, 10.09], [6.064, 0.06, 6.294], [7.864, 3.404, 5.874], [1.165, 8.214, 6.28], [2.559, 4.74, 5.126], [1.379, 4.453, 7.629], [7.35, 10.303, 9.514], [5.147, 1.541, 13.086], [1.242, 4.994, 6.078], [0.971, 6.608, 6.109], [2.506, 6.567, 9.112], [9.233, 2.13, 11.644], [8.92, 0.092, 9.507], [5.063, 9.263, 9.995], [7.098, 4.123, 9.814], [9.262, 3.897, 6.538], [3.867, 6.323, 8.367], [2.482, 8.935, 10.225], [5.434, 0.229, 7.794], [4.122, 8.143, 5.979], [0.469, 7.336, 10.169], [6.134, 4.733, 8.667], [9.126, 5.378, 7.18], [7.634, 10.082, 6.137], [3.843, 5.244, 7.173], [2.319, 5.512, 19.698], [5.735, 8.294, 22.083], [5.734, 11.017, 21.89], [9.373, 0.802, 16.442], [9.234, 8.294, 22.082], [7.486, 5.808, 23.844], [0.58, 7.711, 14.494], [9.289, 4.169, 18.282], [9.237, 11.017, 21.89], [0.484, 3.367, 23.894], [9.234, 4.515, 23.471], [0.495, 2.99, 18.584], [7.574, 2.956, 18.583], [3.984, 5.808, 23.845], [9.232, 3.043, 22.082], [3.908, 8.535, 14.288], [3.984, 8.616, 23.897], [7.484, 3.366, 23.9], [9.209, 10.716, 19.808], [0.401, 9.584, 19.932], [2.178, 9.456, 18.19], [9.236, 9.764, 23.473], [0.485, 8.616, 23.896], [0.485, 0.559, 23.847], [5.784, 1.845, 18.424], [4.022, 8.232, 18.398], [3.36, 10.412, 14.489], [2.095, 1.45, 18.181], [7.515, 9.624, 19.916], [3.926, 1.467, 16.446], [6.405, 4.298, 17.444], [0.483, 5.809, 23.845], [2.235, 4.514, 23.471], [7.414, 8.219, 18.347], [4.001, 6.88, 20.231], [7.537, 1.65, 20.252], [7.484, 0.557, 23.847], [2.219, 4.023, 18.148], [3.963, 9.644, 19.939], [9.236, 5.768, 21.887], [3.711, 8.712, 16.384], [2.235, 11.017, 21.89], [5.735, 5.768, 21.888], [5.735, 3.043, 22.084], [9.244, 1.64, 18.354], [5.735, 4.515, 23.472], [7.484, 7.179, 22.371], [7.536, 4.839, 14.949], [0.61, 10.693, 15.768], [0.52, 6.894, 20.178], [2.235, 3.042, 22.082], [4.228, 4.373, 19.53], [3.985, 3.367, 23.897], [3.984, 1.928, 22.373], [5.77, 5.669, 19.774], [7.485, 8.616, 23.898], [2.234, 5.768, 21.888], [2.235, 9.764, 23.472], [9.196, 7.038, 18.314], [3.841, 1.68, 20.141], [0.484, 7.178, 22.37], [5.735, 9.764, 23.473], [0.483, 1.928, 22.372], [2.234, 8.294, 22.08], [3.984, 0.558, 23.848], [7.381, 4.407, 19.962], [0.549, 8.094, 16.349], [2.16, 10.713, 19.841], [2.286, 6.908, 18.281], [7.484, 1.928, 22.373], [3.984, 7.179, 22.37], [5.757, 10.783, 19.744], [9.253, 5.602, 19.76], [9.539, 5.944, 11.944], [5.688, 6.976, 18.249], [0.482, 8.104, 18.377], [5.821, 9.397, 14.598], [2.442, 10.518, 16.437], [10.352, 4.306, 15.561], [5.502, 3.143, 15.26], [9.199, 9.715, 17.867], [7.459, 6.954, 20.197], [2.946, 2.565, 11.651], [3.862, 2.693, 18.351], [8.229, 6.087, 13.454], [3.67, 0.248, 11.606], [10.051, 5.985, 14.532], [4.873, 4.207, 13.532], [8.017, 8.003, 13.868], [0.559, 4.425, 20.024], [5.175, 0.963, 14.887], [0.171, 2.614, 16.491], [5.729, 9.526, 18.16], [0.511, 1.662, 20.228]]}, "run_times": ["melt and quench of 2 cells with the learned potential PET-MAD, 64 runs (166 atoms): 2,075 to 6,027 s each on 4 vCPUs (AMD EPYC, Intel Xeon).", "r²SCAN relaxation, 120 runs (166 atoms): 161 to 1,134 s each on 16 vCPUs (AMD EPYC, Intel Xeon).", "HSE06 single point, 3 runs (166 atoms): 475 to 554 s each on 16 vCPUs (AMD EPYC)."]}